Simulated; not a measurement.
{"formula": "Ba4HfS6", "space_group": "R-3c", "property": "band gap under pressure", "method": {"name": "r²SCAN+rVV10, from cells of slightly less and more volume with the shape and atoms relaxed, at 0 K", "program": "dft", "known_error": "In our tests of r²SCAN on nine mostly stiff crystals without moments, the gap's dE/d ln V was on average 1.0 eV from the measured one and its dE/dP 7 meV per GPa, though a soft crystal's error per GPa can be many times that."}, "notes": ["The slopes leave out spin–orbit coupling, which can change them.", "The remaining notes are on the crystal's structure and ground state.", "The gap in r²SCAN+rVV10 is typically 20 to 30% too narrow, by our tests."], "values": {"gap_slope_with_pressure_meV_per_GPa": -21.6, "gap_slope_with_log_volume_eV": 1.08, "least_direct_gap_slope_with_log_volume_eV": 1.26, "hydrostatic_bulk_modulus_GPa": 49.8}, "structure": {"cell": {"a": 11.99, "c": 14.952}, "sites": [["Ba", "6a", 0, 0, 0.25], ["Ba", "18e", 0.3721, 0, 0.25], ["Hf", "6b", 0, 0, 0], ["S", "36f", 0.0264, 0.1868, 0.4003]], "relaxed_in": "r²SCAN+rVV10", "starting_structure": "a guess, made by putting other elements into another crystal's structure, and relaxing or resizing it with learned potentials"}, "ground_state": {"method": "r²SCAN+rVV10", "program": "dft", "energy_above_hull_meV_per_atom": 0, "band_gap_eV": 2.41, "band_gap_with_spin_orbit_eV": 2.34, "magnetic_order": "none"}, "notes_on_the_results": {"notes": ["With 2% less and more volume (steps of 0.02 in ln V), and the shape and atoms relaxed, the pressure changes by +1.04 and −0.95 GPa, which is a bulk modulus of 49.8 GPa. Each 1% of volume changes a by 0.38% and c by 0.25%.", "The r²SCAN+rVV10 gap changes by −22 meV when squeezed and by +21 meV when stretched, so dE/d ln V is 1.08 eV and dE/dP is −21.6 meV per GPa.", "The least direct gap changes by −26 meV when squeezed and by +24 meV when stretched, so its dE/d ln V is 1.26 eV and its dE/dP is −25.3 meV per GPa."]}, "run_times": {"this_property": ["r²SCAN+rVV10 relaxation in a fixed cell, 5 runs (22 atoms, 80 k-points): from 12 s (3 steps) to 27 s (4 steps) on 16 vCPUs (AMD EPYC), summing to 89 s.", "r²SCAN+rVV10 single point with band energies, 3 runs (22 atoms, 3×3×3 k-mesh, bands at 9 k-points): 9 to 11 s each on 16 vCPUs (AMD EPYC), summing to 29 s.", "Together these used 31 vCPU-minutes."]}}